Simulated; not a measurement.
{"guest": "Cl", "face": "NiSi₂(111)", "about": "Cl in place of Si, from the face inwards. That bears on whether it gathers at the face of a growing film of NiSi2, or is buried in it. The face was cut from the crystal with a = 5.44 Å, with Si outermost.", "method": "Plane-wave PAW DFT in VASP 6.6.1, with its usual datasets at 450 eV. rev-vdW-DF2 made the structures, from the proposals of the learned potential PET-MAD. RPBE, BEEF-vdW and r²SCAN+rVV10 are single points on those, with all lengths scaled to each one's own lattice. The face is an ideal one, in a small cell with no other defect, and energies are electronic unless they say otherwise. The slab is Ni16Si32, 10.9 Å thick with its lowest 16 atoms held, in a cell of 0.51 nm² by 24.5 Å. Its k-mesh is 3×3 for structures and 5×5 for energies, which are extrapolated from a Gaussian smearing of 0.2 eV, and have a dipole correction. The slab's runs have no spin, and each state was tested for a magnet from one start in rev-vdW-DF2. Against rev-vdW-DF2's, lengths are +0.8% in RPBE, +0.3% in BEEF-vdW, -1.0% in r²SCAN+rVV10. The guest is counted from HCl less ½ H2, in the gas, and the atom that it replaces from solid Si, which needn't be in equilibrium with this compound.", "search": "One Si atom was replaced in each of 4 of its planes. At each site, PET-MAD relaxed 32 starts up to 1.5 Å off the site, and DFT the lowest one or two that stayed within 2.4 Å of it and left the other atoms on theirs. Any structure in which whole planes of the film had slid was set aside, even if lower, since these values are for the unfaulted film. The guest may be lower between the atoms, on top of the face, or where a neighbour has filled the site, none of which is sought here, and nor is any barrier.", "known_errors": ["Our check against measurements, mostly quoted ones, had only lone atoms in pure metals, with no halogen and only two on a lattice site. It added the interstitials' zero-point energies. For the deepest H's energy against the enthalpy of solution in the bulk, in 14 cases (H), rev-vdW-DF2 was off by a mean 0.11 eV (24% of their mean size), and by 21% in the changes between them, which met our mark. The first figure is 42% in RPBE, 52% in BEEF-vdW and 23% in r²SCAN+rVV10. For the face's state against the deepest, beside the enthalpy of segregation, in 15 cases (C, S, Si and H), rev-vdW-DF2 was off by a mean 0.29 eV (23% of their mean size), and by 56% in the changes between them, which missed our mark. The first figure is 25% in RPBE, 25% in BEEF-vdW and 30% in r²SCAN+rVV10. Those on a lattice site were off by 0.70 eV (50%) and 0.75 eV (79%), against measurements that we had marked beforehand as weak.", "In random samples, the differences between a case's states and tops moved by a mean 0.01 eV (1% of their mean size) and at most 0.10 eV, in 174 cases, with two more k-points each way in rev-vdW-DF2. Lone atoms' formation energies then moved by a mean 0.01 eV (1% of their mean size) and at most 0.14 eV, in 171 cases. The Bader charges' grid wasn't tested.", "Our DFT code, a second code with its own datasets, differed on the energies between states and tops by a mean 0.02 eV (1% of their mean size) and at most 0.14 eV, in 122 cases, and in r²SCAN+rVV10 by a mean 0.02 eV (1% of their mean size) and at most 0.15 eV, in 122 cases. It didn't repeat the formation energies.", "On lattice sites, a larger slab moved those differences in rev-vdW-DF2 by a mean 0.11 eV (13% of their mean size) and at most 0.53 eV, in 18 cases, and the formation energies by a mean 0.09 eV (5% of their mean size) and at most 0.59 eV, in 20 cases.", "Between the atoms, a larger slab moved those differences in rev-vdW-DF2 by a mean 0.08 eV (4% of their mean size) and at most 0.37 eV, in 9 cases, and the formation energies by a mean 0.05 eV (4% of their mean size) and at most 0.20 eV, in 9 cases.", "With three times the starts, on the same potential, 1 of 119 states and 1 of 15 tops were new or over 0.05 eV lower."], "sites": [{"site_under_the_outermost_atoms_Å": 0.0, "the_guest_lies": "beside or over the vacancy, rather than in it", "formation_energy_eV": {"rev-vdW-DF2": 0.22, "RPBE": 0.63, "BEEF-vdW": 0.25, "r²SCAN+rVV10": 0.36, "range": "0.41 eV, 112% of their mean size", "signs": "agree"}, "energy_over_that_at_4.6_Å_eV": {"rev-vdW-DF2": -2.62, "RPBE": -2.83, "BEEF-vdW": -2.88, "r²SCAN+rVV10": -3.13, "range": "0.51 eV, 18% of their mean size", "signs": "agree"}, "in_rev-vdW-DF2": {"move_off_the_site_Å": 1.06, "height_over_the_clean_face's_outermost_atoms_Å": 0.88, "nearest_neighbours_Å": {"Ni": [2.46, 2.46], "Si": [2.9]}, "bader_charge_e": -0.51, "largest_move_of_a_film_atom_Å": 0.16, "it_and_its_neighbours_Å": "Cl 0.00 0.00 0.88; Ni 1.85 0.50 -0.66; Ni -1.85 0.50 -0.66; Si 0.00 1.70 -1.48"}}, {"site_under_the_outermost_atoms_Å": 1.4, "the_guest_lies": "beside or over the vacancy, rather than in it", "formation_energy_eV": {"rev-vdW-DF2": 2.81, "RPBE": 3.41, "BEEF-vdW": 3.1, "r²SCAN+rVV10": 3.39, "range": "0.60 eV, 19% of their mean size", "signs": "agree"}, "energy_over_that_at_4.6_Å_eV": {"rev-vdW-DF2": -0.03, "RPBE": -0.04, "BEEF-vdW": -0.04, "r²SCAN+rVV10": -0.09, "range": "0.06 eV, of values near zero", "signs": "too near zero to tell"}, "in_rev-vdW-DF2": {"move_off_the_site_Å": 1.11, "height_over_the_clean_face's_outermost_atoms_Å": -0.33, "nearest_neighbours_Å": {"Ni": [2.3, 2.3, 2.3], "Si": [2.6, 2.6, 2.6]}, "bader_charge_e": -0.57, "largest_move_of_a_film_atom_Å": 0.4, "it_and_its_neighbours_Å": "Cl 0.00 0.00 -0.33; Ni 0.00 2.28 -0.64; Ni -1.98 -1.14 -0.64; Ni 1.98 -1.14 -0.64; Si -2.20 1.27 0.22; Si 2.20 1.27 0.22; Si 0.00 -2.54 0.22"}}, {"site_under_the_outermost_atoms_Å": 3.0, "the_guest_lies": "in the site", "formation_energy_eV": {"rev-vdW-DF2": 2.75, "RPBE": 3.34, "BEEF-vdW": 3.0, "r²SCAN+rVV10": 3.38, "range": "0.63 eV, 20% of their mean size", "signs": "agree"}, "energy_over_that_at_4.6_Å_eV": {"rev-vdW-DF2": -0.09, "RPBE": -0.12, "BEEF-vdW": -0.13, "r²SCAN+rVV10": -0.11, "range": "0.04 eV, 36% of their mean size", "signs": "agree"}, "in_rev-vdW-DF2": {"move_off_the_site_Å": 0.33, "height_over_the_clean_face's_outermost_atoms_Å": -3.36, "nearest_neighbours_Å": {"Ni": [2.36, 2.36, 2.36, 2.83], "Si": [2.66, 2.66, 2.66]}, "bader_charge_e": -0.54, "largest_move_of_a_film_atom_Å": 0.19, "it_and_its_neighbours_Å": "Cl 0.00 0.00 -3.36; Ni 2.01 1.16 -3.78; Ni -2.01 1.16 -3.78; Ni 0.00 -2.32 -3.78; Si 0.00 2.34 -4.63; Si 2.03 -1.17 -4.63; Si -2.03 -1.17 -4.63; Ni 0.00 0.00 -0.53"}}, {"site_under_the_outermost_atoms_Å": 4.6, "the_guest_lies": "in the site", "formation_energy_eV": {"rev-vdW-DF2": 2.84, "RPBE": 3.46, "BEEF-vdW": 3.13, "r²SCAN+rVV10": 3.49, "range": "0.65 eV, 20% of their mean size", "signs": "agree"}, "in_rev-vdW-DF2": {"move_off_the_site_Å": 0.58, "height_over_the_clean_face's_outermost_atoms_Å": -4.03, "nearest_neighbours_Å": {"Ni": [2.34, 2.34, 2.34], "Si": [2.61, 2.61, 2.61]}, "bader_charge_e": -0.56, "largest_move_of_a_film_atom_Å": 0.2, "it_and_its_neighbours_Å": "Cl 0.00 0.00 -4.03; Ni 2.01 -1.16 -3.73; Ni -2.01 -1.16 -3.73; Ni 0.00 2.32 -3.73; Si 0.00 -2.35 -2.89; Si 2.04 1.18 -2.89; Si -2.04 1.18 -2.89"}}], "doubts": ["Some of these results are doubtful; see the notes after them."], "notes_on_the_results": {"doubts": ["The state at 0.0 Å isn't the lowest that was found. A structure with the guest over 2.4 Å from the site lies 0.50 eV lower, in rev-vdW-DF2 on the structures' mesh, and such structures weren't sought for themselves.", "The state at 1.4 Å isn't the lowest that was found. A structure with the guest over 2.4 Å from the site lies 2.61 eV lower, in rev-vdW-DF2 on the structures' mesh, and such structures weren't sought for themselves."]}, "run_times": ["rev-vdW-DF2 single points on a crystal at several volumes in VASP, 2 runs (2 to 3 atoms): 395 to 471 s each on 16 vCPUs (AMD EPYC).", "RPBE single points on a crystal at several volumes in VASP, 2 runs (2 to 3 atoms): 23 to 51 s each on 16 vCPUs (AMD EPYC).", "BEEF-vdW single points on a crystal at several volumes in VASP, 2 runs (2 to 3 atoms): 395 to 430 s each on 16 vCPUs (AMD EPYC).", "r²SCAN+rVV10 single points on a crystal at several volumes in VASP, 2 runs (2 to 3 atoms): 172 to 367 s each on 16 vCPUs (AMD EPYC).", "a search with the learned potential PET-MAD, 5 runs (48 atoms): 31 to 115 s each on 16 vCPUs (AMD EPYC, Intel Xeon).", "rev-vdW-DF2 relaxation of a slab in VASP, with the learned potential PET-MAD choosing the steps, 11 runs (48 atoms): 324 to 714 s each on 16 vCPUs (AMD EPYC, Intel Xeon).", "rev-vdW-DF2 single point on a slab in VASP, with Bader's charges by critic2, 6 runs (48 atoms): 316 to 804 s each on 16 vCPUs (AMD EPYC, Intel Xeon).", "RPBE, BEEF-vdW and r²SCAN+rVV10 single points on a slab in VASP, 5 runs (48 atoms): 1,588 to 1,919 s each on 16 vCPUs (AMD EPYC, Intel Xeon).", "rev-vdW-DF2 test for spin in VASP, 5 runs (48 atoms): 570 to 780 s each on 16 vCPUs (AMD EPYC).", "rev-vdW-DF2 relaxation of a molecule, and its single points in four functionals, in VASP, 2 runs (2 atoms): 132 to 182 s each on 16 vCPUs (AMD EPYC)."]}